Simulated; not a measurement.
{"formula": "Fe6Zn2Ga", "space_group": "C2/m", "property": "relaxed structure and formation energy", "method": {"name": "r²SCAN", "program": "dft", "known_error": "On magnetic metals in our tests, it missed measured formation enthalpies by 0.08 eV per atom and volumes by 2% on average. Its competing phases and elements may have used any of our builds. Put on one zero, their energies agreed within 0.13 meV per atom in nine of ten, but about one magnetic run in fifty ended in another state."}, "notes": ["A learned potential took the relaxation's first steps, and DFT finished it. No distortion of lower symmetry was looked for, except any that an order of spins or orbitals brings, so the crystal may be unstable against one.", "The hull is built from a list of measured and predicted phases of these elements, in the same method. Most of those were relaxed by a learned potential and then loosely by DFT, which in a few left the potential's cell as it was.", "In our tests the cohesive energies of 22 transition metals missed by 0.4 eV per atom on average, and a compound carries its elements' errors in proportion.", "The states at the Fermi level are averaged over about 0.1 eV.", "A label such as Fe1 counts that element's sites, in the structure's order.", "Our list of phases has no other structure of this formula, so none was compared.", "r²SCAN puts the magnetic metals Cr, Fe and Co too low in energy beside many of their compounds, so one that has been made can seem unstable, most of all where that element is among its competing phases. In our tests, the formation energies of CoSb, Co₂P, Zr₂Co, HfCo₂, FeGe, FeSi and Cr₃Si lay about 0.1 to 0.2 eV per atom above measured ones, but those of Pt's alloys with Cr or Fe (CrPt₃, FePt, FePt₃ and Fe₃Pt) lay about as far below.", "r²SCAN can give a metal moments that are too large, or that the real one lacks, and can choose the wrong order."], "caution": "Some of these results are doubtful; see the notes after them.", "structure": {"cell": {"a": 4.46, "b": 13.061, "c": 4.315, "beta": 117.57}, "sites": [["Fe", "4i", 0.3483, 0, 0.1732], ["Fe", "8j", 0.1592, 0.3328, 0.3348], ["Zn", "4g", 0, 0.1651, 0], ["Ga", "2c", 0, 0, 0.5]], "relaxed_in": "r²SCAN", "before_relaxation": {"source": "a calculated one from the Alexandria database", "space_group": "C2/m", "cell": {"a": 4.442, "b": 13.067, "c": 4.344, "beta": 117.58}, "sites": [["Fe", "4i", 0.3467, 0, 0.171], ["Fe", "8j", 0.1595, 0.3337, 0.337], ["Zn", "4g", 0, 0.1665, 0], ["Ga", "2c", 0, 0, 0.5]]}}, "values": {"formation_energy_eV_per_atom": 0.018, "energy_above_hull_meV_per_atom": 88, "cohesive_energy_eV_per_atom": 3.73, "band_gap_eV": 0.0, "states_at_fermi_level_per_eV_per_atom": 0.5, "unenhanced_sommerfeld_coefficient_mJ_per_K2_per_mol_of_atoms": 1.18, "density_g_per_cm3": 7.98, "volume_Å3_per_atom": 12.38, "magnetic_order": "ferromagnetic", "kind_of_order_is_decided_in_this_method": true, "net_moment_μB_per_formula_unit": 15.12, "dimensions_of_bonding": 3, "is_polar": false, "nearest_neighbours_Å": {"Fe–Fe": 2.43, "Fe–Ga": 2.54, "Fe–Zn": 2.54}, "neighbours": {"Fe1": "5 Fe at 2.44 to 2.75 Å, 3 Ga (1 at 2.54 and 2 at 2.58 Å) and 2 Zn at 2.56 Å", "Fe2": "5 Fe at 2.43 to 2.69 Å, 4 Zn (2 at 2.54, 1 at 2.55 and 1 at 2.61 Å) and 1 Ga at 2.57 Å", "Zn": "10 Fe at 2.54 to 2.61 Å", "Ga": "10 Fe (2 at 2.54, 4 at 2.57 and 4 at 2.58 Å)"}, "shortest_distances_of_other_pairs_Å": {"Zn–Ga": 3.05, "Zn–Zn": 3.15}, "lowest_mixture_of_other_formulas": [{"formula": "Fe5Ga", "space_group": "C2/m", "share_of_atoms": 0.667, "formation_energy_eV_per_atom": -0.09, "structure_is_by_analogy": true}, {"formula": "Fe4Zn9", "space_group": "I-43m", "share_of_atoms": 0.321, "formation_energy_eV_per_atom": -0.031, "structure_is_from": "the Materials Project"}, {"formula": "Fe", "share_of_atoms": 0.012}], "energy_above_that_mixture_meV_per_atom": 88}, "notes_on_the_results": {"notes": ["In a separate calculation of its elastic constants at 0 K, a strain lowered the structure's energy, so it came out mechanically unstable. These values are for it undistorted.", "The formation energy is relative to ferromagnetic bcc Fe, hcp Zn and α-Ga."]}, "run_times": {"relaxation_and_ground_state": ["The learned potential PET-OMat, first guess at the structure, which DFT may not use (9 atoms): 8 s on 4 vCPUs (AMD EPYC).", "r²SCAN single point, 2 runs (9 atoms): 8 s (81 k-points, spin-polarised) and 12 s (405 k-points, light settings) on 4 vCPUs (AMD EPYC).", "r²SCAN single point, 26 runs (spin-polarised): from 9 s (9 atoms, 405 k-points, light settings) to 1.9 min (36 atoms, 245 k-points) on 16 vCPUs, summing to 9.4 min.", "r²SCAN relaxation, 10 runs (spin-polarised): from 23 s (9 atoms, 336 k-points, 4 steps) to 3.3 min (36 atoms, 100 k-points, 13 steps) on 16 vCPUs, summing to 12 min.", "r²SCAN single point with band energies, 2 runs (9 atoms, 864 k-points, bands at 299 k-points, spin-polarised): 37 to 41 s each on 16 vCPUs.", "Together these used 6.0 vCPU-hours."]}}